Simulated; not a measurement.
{"material": "amorphous La₀.₈Hf₀.₂O₁.₆ on 4H-SiC", "family": "amorphous insulators on GaN and silicon carbide", "design": {"channel": "4H-SiC", "host": "La", "guest": "Hf", "share": 0.2, "nitrogen": 0}, "what": "one periodic stack of amorphous La₀.₈Hf₀.₂O₁.₆ and 4H-SiC(0001), with two interfaces", "formula": "Hf7La28C120H24O68Si120", "method": "Quenched from the melt with the learned potential PET-MAD, and partly relaxed in r²SCAN with the channel's inner planes held. The barriers use this stack's line-up, HSE06 edges for the channel, and dielectric-dependent PBE0 edges for the vibrating glass. The channel is two mirrored halves, whose backs are capped with hydrogen and face each other across a gap.", "check_against_measurements": {"summary": "Barriers for holes were compared with 18 photoemission values from three groups, mostly of simple oxides on GaN. A change of insulator within one group's values was 0.63 eV off, against 1.03 eV for predicting no change, but among the metal oxides alone it was hardly better than predicting no change. Barriers for electrons failed the same check (1.6 eV off, no better than no change), and oxynitrides, the interface's own dipole and the other properties are unchecked.", "properties": {"barrier for holes": {"bar": "missed, with an error in a change of 0.63 eV, where 0.5 was allowed and predicting no change gives 1.03", "least_change_taken_as_resolved": "0.65 eV"}}, "failed": {"barrier for electrons": "an error in a change of 1.63 eV, against a bar of 0.50 and 1.60 for predicting no change"}}, "known_limit": "Against 12 measured cases on GaN and SiC, ten of this method's conduction edges were within about 0.8 eV, as often high as low. MgO's was about 3 eV too low, and that of an oxide of Al and Ti 1.5 eV too high. So a change in the barrier for electrons between insulators was no better than predicting none.", "caveats": ["By our own rule, a cell is partly crystallised if its cations' strongest Bragg peak is over half a perfect crystal's. Glassy ones have 0.15 to 0.4 of it, and some lie between.", "The hybrid's gaps of these glasses can miss those of real films by about 2 eV either way. Silica's is 9.9 eV against a measured 8.9 (Afanas'ev and Stesmans, 2000), and MgO's barriers on GaN are 2.3 eV for holes and 0.1 for electrons, against a measured 1.2 and 2.8 (Supardan and colleagues, 2019)."], "quench_ps": 13.8, "partly_crystallised": false, "strongest_bragg_peak_of_the_cations": 0.459, "barriers_ev": {"electrons": -0.049, "holes": 2.278}, "r2scan_gap_at_one_k_point_ev": 0.858, "largest_force_left_ev_angstrom": 0.357, "structure_from_learned_potential": {"lattice_angstrom": [[9.228, 5.328, 0.0], [-9.228, 5.328, 0.0], [0.0, 0.0, 46.146]], "sites_fractional": [["Si", 0.005, 0.5049, 0.5959], ["Si", 0.1753, 0.839, 0.594], ["Si", 0.0048, 0.0043, 0.5956], ["Si", 0.1705, 0.3388, 0.5942], ["Si", 0.3411, 0.6735, 0.5933], ["Si", 0.3365, 0.1691, 0.5948], ["Si", 0.497, 0.4979, 0.5936], ["Si", 0.6713, 0.8362, 0.5946], ["Si", 0.5111, 0.005, 0.592], ["Si", 0.6665, 0.3362, 0.5942], ["Si", 0.8346, 0.6673, 0.5958], ["Si", 0.8381, 0.1692, 0.593], ["C", 0.1705, 0.6699, 0.5808], ["C", 0.34, 0.0047, 0.5803], ["C", 0.1692, 0.1695, 0.5812], ["C", 0.3344, 0.5032, 0.5798], ["C", 0.5072, 0.8366, 0.5794], ["C", 0.5002, 0.3337, 0.5801], ["C", 0.6683, 0.6673, 0.5813], ["C", 0.8381, 0.0015, 0.5807], ["C", 0.674, 0.1735, 0.5794], ["C", 0.8369, 0.5031, 0.5815], ["C", 0.0033, 0.8361, 0.5821], ["C", 0.0038, 0.338, 0.5809], ["Si", 0.1668, 0.6669, 0.5397], ["Si", 0.3343, 0.001, 0.5394], ["Si", 0.1669, 0.167, 0.5398], ["Si", 0.3332, 0.5003, 0.5392], ["Si", 0.5013, 0.8335, 0.539], ["Si", 0.4997, 0.333, 0.5394], ["Si", 0.667, 0.6667, 0.5399], ["Si", 0.8342, 0.9999, 0.5395], ["Si", 0.668, 0.1682, 0.539], ["Si", 0.8341, 0.5007, 0.54], ["Si", 0.0002, 0.8338, 0.5401], ["Si", 0.0007, 0.3346, 0.5396], ["C", 0.1667, 0.5, 0.5258], ["C", 0.3333, 0.8333, 0.5258], ["C", 0.1667, 1.0, 0.5258], ["C", 0.3333, 0.3333, 0.5258], ["C", 0.5, 0.6667, 0.5258], ["C", 0.5, 0.1667, 0.5258], ["C", 0.6667, 0.5, 0.5258], ["C", 0.8333, 0.8333, 0.5258], ["C", 0.6667, 1.0, 0.5258], ["C", 0.8333, 0.3333, 0.5258], ["C", 0.0, 0.6667, 0.5258], ["C", 0.0, 0.1667, 0.5258], ["Si", 0.1667, 0.5, 0.4847], ["Si", 0.3333, 0.8333, 0.4847], ["Si", 0.1667, 1.0, 0.4847], ["Si", 0.3333, 0.3333, 0.4847], ["Si", 0.5, 0.6667, 0.4847], ["Si", 0.5, 0.1667, 0.4847], ["Si", 0.6667, 0.5, 0.4847], ["Si", 0.8333, 0.8333, 0.4847], ["Si", 0.6667, 1.0, 0.4847], ["Si", 0.8333, 0.3333, 0.4847], ["Si", 0.0, 0.6667, 0.4847], ["Si", 0.0, 0.1667, 0.4847], ["C", 0.1667, 0.6667, 0.4711], ["C", 0.3333, 0.0, 0.4711], ["C", 0.1667, 0.1667, 0.4711], ["C", 0.3333, 0.5, 0.4711], ["C", 0.5, 0.8333, 0.4711], ["C", 0.5, 0.3333, 0.4711], ["C", 0.6667, 0.6667, 0.4711], ["C", 0.8333, 0.0, 0.4711], ["C", 0.6667, 0.1667, 0.4711], ["C", 0.8333, 0.5, 0.4711], ["C", 0.0, 0.8333, 0.4711], ["C", 0.0, 0.3333, 0.4711], ["Si", 0.1667, 0.6667, 0.4302], ["Si", 0.3333, 0.0, 0.4302], ["Si", 0.1667, 0.1667, 0.4302], ["Si", 0.3333, 0.5, 0.4302], ["Si", 0.5, 0.8333, 0.4302], ["Si", 0.5, 0.3333, 0.4302], ["Si", 0.6667, 0.6667, 0.4302], ["Si", 0.8333, 0.0, 0.4302], ["Si", 0.6667, 0.1667, 0.4302], ["Si", 0.8333, 0.5, 0.4302], ["Si", 0.0, 0.8333, 0.4302], ["Si", 0.0, 0.3333, 0.4302], ["C", 1.0, 0.5, 0.4166], ["C", 0.1667, 0.8333, 0.4166], ["C", 0.0, 0.0, 0.4166], ["C", 0.1667, 0.3333, 0.4166], ["C", 0.3333, 0.6667, 0.4166], ["C", 0.3333, 0.1667, 0.4166], ["C", 0.5, 0.5, 0.4166], ["C", 0.6667, 0.8333, 0.4166], ["C", 0.5, 1.0, 0.4166], ["C", 0.6667, 0.3333, 0.4166], ["C", 0.8333, 0.6667, 0.4166], ["C", 0.8333, 0.1667, 0.4166], ["Si", 1.0, 0.5, 0.3756], ["Si", 0.1667, 0.8333, 0.3756], ["Si", 0.0, 0.0, 0.3756], ["Si", 0.1667, 0.3333, 0.3756], ["Si", 0.3333, 0.6667, 0.3756], ["Si", 0.3333, 0.1667, 0.3756], ["Si", 0.5, 0.5, 0.3756], ["Si", 0.6667, 0.8333, 0.3756], ["Si", 0.5, 1.0, 0.3756], ["Si", 0.6667, 0.3333, 0.3756], ["Si", 0.8333, 0.6667, 0.3756], ["Si", 0.8333, 0.1667, 0.3756], ["C", 0.1667, 0.6667, 0.3619], ["C", 0.3333, 0.0, 0.3619], ["C", 0.1667, 0.1667, 0.3619], ["C", 0.3333, 0.5, 0.3619], ["C", 0.5, 0.8333, 0.3619], ["C", 0.5, 0.3333, 0.3619], ["C", 0.6667, 0.6667, 0.3619], ["C", 0.8333, 0.0, 0.3619], ["C", 0.6667, 0.1667, 0.3619], ["C", 0.8333, 0.5, 0.3619], ["C", 0.0, 0.8333, 0.3619], ["C", 0.0, 0.3333, 0.3619], ["H", 0.1667, 0.6667, 0.3388], ["H", 0.3333, 0.0, 0.3388], ["H", 0.1667, 0.1667, 0.3388], ["H", 0.3333, 0.5, 0.3388], ["H", 0.5, 0.8333, 0.3388], ["H", 0.5, 0.3333, 0.3388], ["H", 0.6667, 0.6667, 0.3388], ["H", 0.8333, 0.0, 0.3388], ["H", 0.6667, 0.1667, 0.3388], ["H", 0.8333, 0.5, 0.3388], ["H", 0.0, 0.8333, 0.3388], ["H", 0.0, 0.3333, 0.3388], ["Si", 0.9979, 0.4996, 0.9988], ["Si", 0.162, 0.8342, 0.9985], ["Si", 0.9913, 0.9987, 0.9999], ["Si", 0.1632, 0.3349, 0.9981], ["Si", 0.3311, 0.666, 0.9996], ["Si", 0.3304, 0.1668, 0.9979], ["Si", 0.4996, 0.4982, 0.0031], ["Si", 0.657, 0.8227, 0.0006], ["Si", 0.4997, 0.9986, 0.9982], ["Si", 0.6695, 0.3368, 0.9999], ["Si", 0.8318, 0.6691, 0.0014], ["Si", 0.8319, 0.1665, 0.0008], ["C", 0.1641, 0.6668, 0.0126], ["C", 0.332, 0.0003, 0.0122], ["C", 0.1637, 0.1676, 0.0123], ["C", 0.3305, 0.4989, 0.0134], ["C", 0.4958, 0.8317, 0.0138], ["C", 0.4983, 0.3301, 0.0135], ["C", 0.6645, 0.664, 0.0156], ["C", 0.8246, 0.9955, 0.0139], ["C", 0.6647, 0.1668, 0.0133], ["C", 0.8346, 0.5021, 0.0139], ["C", 0.9988, 0.8358, 0.0141], ["C", 0.999, 0.3344, 0.0137], ["Si", 0.1661, 0.6668, 0.0539], ["Si", 0.3331, 0.0001, 0.0536], ["Si", 0.1663, 0.167, 0.0537], ["Si", 0.3329, 0.4996, 0.0545], ["Si", 0.4992, 0.8335, 0.0544], ["Si", 0.4995, 0.3326, 0.0545], ["Si", 0.6662, 0.6662, 0.0555], ["Si", 0.8316, 0.999, 0.0545], ["Si", 0.666, 0.1664, 0.0542], ["Si", 0.834, 0.5002, 0.0545], ["Si", 0.0004, 0.8341, 0.0545], ["Si", 0.0002, 0.3338, 0.0543], ["C", 0.1667, 0.5, 0.0681], ["C", 0.3333, 0.8333, 0.0681], ["C", 0.1667, 1.0, 0.0681], ["C", 0.3333, 0.3333, 0.0681], ["C", 0.5, 0.6667, 0.0681], ["C", 0.5, 0.1667, 0.0681], ["C", 0.6667, 0.5, 0.0681], ["C", 0.8333, 0.8333, 0.0681], ["C", 0.6667, 1.0, 0.0681], ["C", 0.8333, 0.3333, 0.0681], ["C", 0.0, 0.6667, 0.0681], ["C", 0.0, 0.1667, 0.0681], ["Si", 0.1667, 0.5, 0.1091], ["Si", 0.3333, 0.8333, 0.1091], ["Si", 0.1667, 1.0, 0.1091], ["Si", 0.3333, 0.3333, 0.1091], ["Si", 0.5, 0.6667, 0.1091], ["Si", 0.5, 0.1667, 0.1091], ["Si", 0.6667, 0.5, 0.1091], ["Si", 0.8333, 0.8333, 0.1091], ["Si", 0.6667, 1.0, 0.1091], ["Si", 0.8333, 0.3333, 0.1091], ["Si", 0.0, 0.6667, 0.1091], ["Si", 0.0, 0.1667, 0.1091], ["C", 0.1667, 0.6667, 0.1228], ["C", 0.3333, 0.0, 0.1228], ["C", 0.1667, 0.1667, 0.1228], ["C", 0.3333, 0.5, 0.1228], ["C", 0.5, 0.8333, 0.1228], ["C", 0.5, 0.3333, 0.1228], ["C", 0.6667, 0.6667, 0.1228], ["C", 0.8333, 0.0, 0.1228], ["C", 0.6667, 0.1667, 0.1228], ["C", 0.8333, 0.5, 0.1228], ["C", 0.0, 0.8333, 0.1228], ["C", 0.0, 0.3333, 0.1228], ["Si", 0.1667, 0.6667, 0.1637], ["Si", 0.3333, 0.0, 0.1637], ["Si", 0.1667, 0.1667, 0.1637], ["Si", 0.3333, 0.5, 0.1637], ["Si", 0.5, 0.8333, 0.1637], ["Si", 0.5, 0.3333, 0.1637], ["Si", 0.6667, 0.6667, 0.1637], ["Si", 0.8333, 0.0, 0.1637], ["Si", 0.6667, 0.1667, 0.1637], ["Si", 0.8333, 0.5, 0.1637], ["Si", 0.0, 0.8333, 0.1637], ["Si", 0.0, 0.3333, 0.1637], ["C", 1.0, 0.5, 0.1772], ["C", 0.1667, 0.8333, 0.1772], ["C", 0.0, 0.0, 0.1772], ["C", 0.1667, 0.3333, 0.1772], ["C", 0.3333, 0.6667, 0.1772], ["C", 0.3333, 0.1667, 0.1772], ["C", 0.5, 0.5, 0.1772], ["C", 0.6667, 0.8333, 0.1772], ["C", 0.5, 1.0, 0.1772], ["C", 0.6667, 0.3333, 0.1772], ["C", 0.8333, 0.6667, 0.1772], ["C", 0.8333, 0.1667, 0.1772], ["Si", 1.0, 0.5, 0.2183], ["Si", 0.1667, 0.8333, 0.2183], ["Si", 0.0, 0.0, 0.2183], ["Si", 0.1667, 0.3333, 0.2183], ["Si", 0.3333, 0.6667, 0.2183], ["Si", 0.3333, 0.1667, 0.2183], ["Si", 0.5, 0.5, 0.2183], ["Si", 0.6667, 0.8333, 0.2183], ["Si", 0.5, 1.0, 0.2183], ["Si", 0.6667, 0.3333, 0.2183], ["Si", 0.8333, 0.6667, 0.2183], ["Si", 0.8333, 0.1667, 0.2183], ["C", 0.1667, 0.6667, 0.2319], ["C", 0.3333, 0.0, 0.2319], ["C", 0.1667, 0.1667, 0.2319], ["C", 0.3333, 0.5, 0.2319], ["C", 0.5, 0.8333, 0.2319], ["C", 0.5, 0.3333, 0.2319], ["C", 0.6667, 0.6667, 0.2319], ["C", 0.8333, 0.0, 0.2319], ["C", 0.6667, 0.1667, 0.2319], ["C", 0.8333, 0.5, 0.2319], ["C", 0.0, 0.8333, 0.2319], ["C", 0.0, 0.3333, 0.2319], ["H", 0.1667, 0.6667, 0.2551], ["H", 0.3333, 0.0, 0.2551], ["H", 0.1667, 0.1667, 0.2551], ["H", 0.3333, 0.5, 0.2551], ["H", 0.5, 0.8333, 0.2551], ["H", 0.5, 0.3333, 0.2551], ["H", 0.6667, 0.6667, 0.2551], ["H", 0.8333, 0.0, 0.2551], ["H", 0.6667, 0.1667, 0.2551], ["H", 0.8333, 0.5, 0.2551], ["H", 0.0, 0.8333, 0.2551], ["H", 0.0, 0.3333, 0.2551], ["La", 0.6728, 0.1149, 0.7322], ["O", 0.8324, 0.6678, 0.6317], ["O", 0.0409, 0.4713, 0.9024], ["La", 0.5646, 0.4356, 0.867], ["O", 0.8041, 0.4598, 0.8589], ["La", 0.4261, 0.2706, 0.7152], ["O", 0.3722, 0.4965, 0.8798], ["O", 0.1511, 0.8321, 0.9634], ["O", 0.0352, 0.4416, 0.8362], ["O", 0.0447, 0.763, 0.8384], ["O", 0.52, 0.1983, 0.8755], ["O", 0.2903, 0.3625, 0.6891], ["La", 0.8385, 0.5614, 0.9306], ["O", 0.7724, 0.2056, 0.9132], ["La", 0.3963, 0.9964, 0.6607], ["O", 0.5565, 0.419, 0.814], ["O", 0.6983, 0.0577, 0.684], ["O", 0.959, 0.3683, 0.771], ["O", 0.643, 0.6992, 0.8532], ["O", 0.6011, 0.5272, 0.7135], ["O", 0.2347, 0.0722, 0.6858], ["La", 0.8051, 0.3155, 0.66], ["O", 0.6576, 0.3353, 0.6294], ["O", 0.1606, 0.3516, 0.9628], ["O", 0.8833, 0.8755, 0.8055], ["O", 0.8432, 0.1727, 0.9656], ["La", 0.3, 0.9696, 0.8633], ["La", 0.2145, 0.7874, 0.7336], ["La", 0.9204, 0.1233, 0.7992], ["O", 0.1902, 0.8506, 0.6294], ["La", 0.7761, 0.3854, 0.8009], ["O", 0.4799, 0.4863, 0.6284], ["La", 0.1142, 0.0137, 0.9282], ["O", 0.8425, 0.162, 0.6287], ["O", 0.3584, 0.3876, 0.7514], ["Hf", 0.0352, 0.8014, 0.7951], ["O", 0.5278, 0.9336, 0.8534], ["Hf", 0.8207, 0.0085, 0.6594], ["O", 0.2292, 0.7763, 0.6842], ["Hf", 0.9825, 0.3203, 0.9351], ["O", 0.3397, 0.0364, 0.8132], ["O", 0.535, 0.0114, 0.6266], ["Hf", 0.4565, 0.5948, 0.7299], ["O", 0.8655, 0.872, 0.9092], ["La", 0.724, 0.176, 0.8634], ["O", 0.0441, 0.2016, 0.9131], ["La", 0.0746, 0.318, 0.725], ["La", 0.7404, 0.9608, 0.9322], ["O", 0.2571, 0.7079, 0.8692], ["O", 0.8248, 0.6764, 0.9669], ["O", 0.958, 0.4223, 0.7035], ["O", 0.5082, 0.9967, 0.9631], ["Hf", 0.029, 0.5885, 0.8657], ["La", 0.6393, 0.6654, 0.8023], ["O", 0.8577, 0.6288, 0.7786], ["La", 0.3498, 0.2349, 0.7916], ["O", 0.0095, 0.0144, 0.6327], ["O", 0.9934, 0.4934, 0.9628], ["Hf", 0.1879, 0.2009, 0.6584], ["La", 0.1892, 0.5164, 0.7949], ["O", 0.1063, 0.9469, 0.7627], ["O", 0.9693, 0.7275, 0.7159], ["O", 0.3337, 0.174, 0.9625], ["O", 0.6334, 0.7872, 0.9661], ["O", 0.8979, 0.0993, 0.8506], ["O", 0.8292, 0.8533, 0.6842], ["O", 0.7055, 0.1373, 0.8065], ["La", 0.6159, 0.6281, 0.6623], ["O", 0.6293, 0.2703, 0.6996], ["O", 0.4259, 0.6841, 0.8169], ["O", 0.0104, 0.5053, 0.6319], ["O", 0.6785, 0.3492, 0.965], ["O", 0.6247, 0.3015, 0.7594], ["O", 0.0289, 0.7239, 0.8982], ["La", 0.4487, 0.5548, 0.9354], ["O", 0.1738, 0.3419, 0.6301], ["La", 0.2497, 0.7487, 0.9273], ["O", 0.9705, 0.9975, 0.9654], ["La", 0.2268, 0.5641, 0.6644], ["O", 0.612, 0.746, 0.7549], ["O", 0.5911, 0.4611, 0.9169], ["La", 0.8738, 0.8699, 0.7347], ["O", 0.449, 0.9628, 0.7481], ["O", 0.2605, 0.5791, 0.7406], ["O", 0.889, 0.0906, 0.7458], ["Hf", 0.4566, 0.7173, 0.8645], ["La", 0.8047, 0.491, 0.729], ["O", 0.3156, 0.9775, 0.913], ["La", 0.5259, 0.1821, 0.9308], ["O", 0.1728, 0.2779, 0.8106], ["La", 0.1307, 0.2898, 0.8669], ["O", 0.6862, 0.8444, 0.6306], ["O", 0.3551, 0.6858, 0.6284], ["O", 0.4613, 0.677, 0.6917], ["O", 0.3251, 0.1636, 0.6307], ["O", 0.3315, 0.6575, 0.9644], ["La", 0.0197, 0.8004, 0.6646], ["O", 0.0044, 0.166, 0.6803], ["La", 0.907, 0.877, 0.8619], ["La", 0.4641, 0.923, 0.8003], ["O", 0.1514, 0.0729, 0.8725], ["O", 0.183, 0.7359, 0.7858], ["O", 0.5006, 0.7646, 0.908]]}, "structure_after_r2scan": {"lattice_angstrom": [[9.228, 5.328, 0.0], [-9.228, 5.328, 0.0], [0.0, 0.0, 46.146]], "sites_fractional": [["Si", 0.0009, 0.5005, 0.5965], ["Si", 0.176, 0.8387, 0.5942], ["Si", 0.0013, 0.0009, 0.5939], ["Si", 0.166, 0.3324, 0.5932], ["Si", 0.3374, 0.6743, 0.5932], ["Si", 0.3339, 0.1684, 0.5948], ["Si", 0.4923, 0.4988, 0.5933], ["Si", 0.6665, 0.8322, 0.594], ["Si", 0.509, 0.0106, 0.5925], ["Si", 0.6663, 0.3417, 0.5941], ["Si", 0.8354, 0.6678, 0.5942], ["Si", 0.8348, 0.1654, 0.5932], ["C", 0.1669, 0.6677, 0.581], ["C", 0.3385, 0.0052, 0.5802], ["C", 0.1669, 0.1667, 0.5801], ["C", 0.33, 0.5026, 0.5798], ["C", 0.5043, 0.8388, 0.58], ["C", 0.4978, 0.3346, 0.5804], ["C", 0.6658, 0.6654, 0.5809], ["C", 0.8339, 0.9984, 0.5802], ["C", 0.6733, 0.1761, 0.5799], ["C", 0.8367, 0.503, 0.5808], ["C", 0.0043, 0.8358, 0.5814], ["C", 0.0003, 0.3343, 0.581], ["Si", 0.1659, 0.6662, 0.5398], ["Si", 0.3341, 0.0011, 0.5394], ["Si", 0.1665, 0.1663, 0.5393], ["Si", 0.3322, 0.5004, 0.5392], ["Si", 0.5008, 0.8342, 0.5392], ["Si", 0.4994, 0.3332, 0.5395], ["Si", 0.6664, 0.6662, 0.5396], ["Si", 0.8335, 0.9994, 0.5393], ["Si", 0.6683, 0.169, 0.5392], ["Si", 0.8343, 0.5004, 0.5398], ["Si", 0.0008, 0.8336, 0.5398], ["Si", 0.9999, 0.334, 0.5397], ["C", 0.1667, 0.5, 0.5258], ["C", 0.3333, 0.8333, 0.5258], ["C", 0.1667, 1.0, 0.5258], ["C", 0.3333, 0.3333, 0.5258], ["C", 0.5, 0.6667, 0.5258], ["C", 0.5, 0.1667, 0.5258], ["C", 0.6667, 0.5, 0.5258], ["C", 0.8333, 0.8333, 0.5258], ["C", 0.6667, 1.0, 0.5258], ["C", 0.8333, 0.3333, 0.5258], ["C", 0.0, 0.6667, 0.5258], ["C", 0.0, 0.1667, 0.5258], ["Si", 0.1667, 0.5, 0.4847], ["Si", 0.3333, 0.8333, 0.4847], ["Si", 0.1667, 1.0, 0.4847], ["Si", 0.3333, 0.3333, 0.4847], ["Si", 0.5, 0.6667, 0.4847], ["Si", 0.5, 0.1667, 0.4847], ["Si", 0.6667, 0.5, 0.4847], ["Si", 0.8333, 0.8333, 0.4847], ["Si", 0.6667, 1.0, 0.4847], ["Si", 0.8333, 0.3333, 0.4847], ["Si", 0.0, 0.6667, 0.4847], ["Si", 0.0, 0.1667, 0.4847], ["C", 0.1667, 0.6667, 0.4711], ["C", 0.3333, 0.0, 0.4711], ["C", 0.1667, 0.1667, 0.4711], ["C", 0.3333, 0.5, 0.4711], ["C", 0.5, 0.8333, 0.4711], ["C", 0.5, 0.3333, 0.4711], ["C", 0.6667, 0.6667, 0.4711], ["C", 0.8333, 0.0, 0.4711], ["C", 0.6667, 0.1667, 0.4711], ["C", 0.8333, 0.5, 0.4711], ["C", 0.0, 0.8333, 0.4711], ["C", 0.0, 0.3333, 0.4711], ["Si", 0.1667, 0.6667, 0.4302], ["Si", 0.3333, 0.0, 0.4302], ["Si", 0.1667, 0.1667, 0.4302], ["Si", 0.3333, 0.5, 0.4302], ["Si", 0.5, 0.8333, 0.4302], ["Si", 0.5, 0.3333, 0.4302], ["Si", 0.6667, 0.6667, 0.4302], ["Si", 0.8333, 0.0, 0.4302], ["Si", 0.6667, 0.1667, 0.4302], ["Si", 0.8333, 0.5, 0.4302], ["Si", 0.0, 0.8333, 0.4302], ["Si", 0.0, 0.3333, 0.4302], ["C", 1.0, 0.5, 0.4166], ["C", 0.1667, 0.8333, 0.4166], ["C", 0.0, 0.0, 0.4166], ["C", 0.1667, 0.3333, 0.4166], ["C", 0.3333, 0.6667, 0.4166], ["C", 0.3333, 0.1667, 0.4166], ["C", 0.5, 0.5, 0.4166], ["C", 0.6667, 0.8333, 0.4166], ["C", 0.5, 1.0, 0.4166], ["C", 0.6667, 0.3333, 0.4166], ["C", 0.8333, 0.6667, 0.4166], ["C", 0.8333, 0.1667, 0.4166], ["Si", 1.0, 0.5, 0.3756], ["Si", 0.1667, 0.8333, 0.3756], ["Si", 0.0, 0.0, 0.3756], ["Si", 0.1667, 0.3333, 0.3756], ["Si", 0.3333, 0.6667, 0.3756], ["Si", 0.3333, 0.1667, 0.3756], ["Si", 0.5, 0.5, 0.3756], ["Si", 0.6667, 0.8333, 0.3756], ["Si", 0.5, 1.0, 0.3756], ["Si", 0.6667, 0.3333, 0.3756], ["Si", 0.8333, 0.6667, 0.3756], ["Si", 0.8333, 0.1667, 0.3756], ["C", 0.1667, 0.6667, 0.3619], ["C", 0.3333, 0.0, 0.3619], ["C", 0.1667, 0.1667, 0.3619], ["C", 0.3333, 0.5, 0.3619], ["C", 0.5, 0.8333, 0.3619], ["C", 0.5, 0.3333, 0.3619], ["C", 0.6667, 0.6667, 0.3619], ["C", 0.8333, 0.0, 0.3619], ["C", 0.6667, 0.1667, 0.3619], ["C", 0.8333, 0.5, 0.3619], ["C", 0.0, 0.8333, 0.3619], ["C", 0.0, 0.3333, 0.3619], ["H", 0.1667, 0.6667, 0.3388], ["H", 0.3333, 0.0, 0.3388], ["H", 0.1667, 0.1667, 0.3388], ["H", 0.3333, 0.5, 0.3388], ["H", 0.5, 0.8333, 0.3388], ["H", 0.5, 0.3333, 0.3388], ["H", 0.6667, 0.6667, 0.3388], ["H", 0.8333, 0.0, 0.3388], ["H", 0.6667, 0.1667, 0.3388], ["H", 0.8333, 0.5, 0.3388], ["H", 0.0, 0.8333, 0.3388], ["H", 0.0, 0.3333, 0.3388], ["Si", 0.9985, 0.497, 0.9984], ["Si", 0.1615, 0.8303, 0.9981], ["Si", 0.9914, 0.9951, 0.9997], ["Si", 0.1615, 0.3296, 0.9981], ["Si", 0.333, 0.6648, 0.9991], ["Si", 0.3295, 0.1628, 0.9975], ["Si", 0.499, 0.4961, 0.0093], ["Si", 0.6572, 0.8232, 0.0006], ["Si", 0.499, 0.9962, 0.9982], ["Si", 0.6713, 0.335, 0.9996], ["Si", 0.8308, 0.6656, 0.0014], ["Si", 0.8316, 0.1636, 0.0006], ["C", 0.1653, 0.6642, 0.0121], ["C", 0.3311, 0.9976, 0.0119], ["C", 0.1637, 0.1643, 0.0121], ["C", 0.3303, 0.4959, 0.0131], ["C", 0.4959, 0.8301, 0.0137], ["C", 0.4984, 0.3282, 0.013], ["C", 0.6644, 0.6634, 0.0158], ["C", 0.8256, 0.9937, 0.0138], ["C", 0.6647, 0.1649, 0.0131], ["C", 0.835, 0.5002, 0.0137], ["C", 0.9981, 0.8322, 0.0137], ["C", 0.9989, 0.332, 0.0134], ["Si", 0.1663, 0.6668, 0.0536], ["Si", 0.3323, 0.9991, 0.0534], ["Si", 0.1657, 0.1657, 0.0536], ["Si", 0.332, 0.4993, 0.0552], ["Si", 0.4991, 0.8337, 0.0543], ["Si", 0.4997, 0.3314, 0.0552], ["Si", 0.6672, 0.6671, 0.0562], ["Si", 0.8315, 0.9989, 0.0544], ["Si", 0.6664, 0.1661, 0.054], ["Si", 0.8347, 0.4998, 0.0544], ["Si", 0.0006, 0.8334, 0.0543], ["Si", 0.9997, 0.333, 0.0541], ["C", 0.1667, 0.5, 0.0681], ["C", 0.3333, 0.8333, 0.0681], ["C", 0.1667, 1.0, 0.0681], ["C", 0.3333, 0.3333, 0.0681], ["C", 0.5, 0.6667, 0.0681], ["C", 0.5, 0.1667, 0.0681], ["C", 0.6667, 0.5, 0.0681], ["C", 0.8333, 0.8333, 0.0681], ["C", 0.6667, 1.0, 0.0681], ["C", 0.8333, 0.3333, 0.0681], ["C", 0.0, 0.6667, 0.0681], ["C", 0.0, 0.1667, 0.0681], ["Si", 0.1667, 0.5, 0.1091], ["Si", 0.3333, 0.8333, 0.1091], ["Si", 0.1667, 1.0, 0.1091], ["Si", 0.3333, 0.3333, 0.1091], ["Si", 0.5, 0.6667, 0.1091], ["Si", 0.5, 0.1667, 0.1091], ["Si", 0.6667, 0.5, 0.1091], ["Si", 0.8333, 0.8333, 0.1091], ["Si", 0.6667, 1.0, 0.1091], ["Si", 0.8333, 0.3333, 0.1091], ["Si", 0.0, 0.6667, 0.1091], ["Si", 0.0, 0.1667, 0.1091], ["C", 0.1667, 0.6667, 0.1228], ["C", 0.3333, 0.0, 0.1228], ["C", 0.1667, 0.1667, 0.1228], ["C", 0.3333, 0.5, 0.1228], ["C", 0.5, 0.8333, 0.1228], ["C", 0.5, 0.3333, 0.1228], ["C", 0.6667, 0.6667, 0.1228], ["C", 0.8333, 0.0, 0.1228], ["C", 0.6667, 0.1667, 0.1228], ["C", 0.8333, 0.5, 0.1228], ["C", 0.0, 0.8333, 0.1228], ["C", 0.0, 0.3333, 0.1228], ["Si", 0.1667, 0.6667, 0.1637], ["Si", 0.3333, 0.0, 0.1637], ["Si", 0.1667, 0.1667, 0.1637], ["Si", 0.3333, 0.5, 0.1637], ["Si", 0.5, 0.8333, 0.1637], ["Si", 0.5, 0.3333, 0.1637], ["Si", 0.6667, 0.6667, 0.1637], ["Si", 0.8333, 0.0, 0.1637], ["Si", 0.6667, 0.1667, 0.1637], ["Si", 0.8333, 0.5, 0.1637], ["Si", 0.0, 0.8333, 0.1637], ["Si", 0.0, 0.3333, 0.1637], ["C", 1.0, 0.5, 0.1772], ["C", 0.1667, 0.8333, 0.1772], ["C", 0.0, 0.0, 0.1772], ["C", 0.1667, 0.3333, 0.1772], ["C", 0.3333, 0.6667, 0.1772], ["C", 0.3333, 0.1667, 0.1772], ["C", 0.5, 0.5, 0.1772], ["C", 0.6667, 0.8333, 0.1772], ["C", 0.5, 1.0, 0.1772], ["C", 0.6667, 0.3333, 0.1772], ["C", 0.8333, 0.6667, 0.1772], ["C", 0.8333, 0.1667, 0.1772], ["Si", 1.0, 0.5, 0.2183], ["Si", 0.1667, 0.8333, 0.2183], ["Si", 0.0, 0.0, 0.2183], ["Si", 0.1667, 0.3333, 0.2183], ["Si", 0.3333, 0.6667, 0.2183], ["Si", 0.3333, 0.1667, 0.2183], ["Si", 0.5, 0.5, 0.2183], ["Si", 0.6667, 0.8333, 0.2183], ["Si", 0.5, 1.0, 0.2183], ["Si", 0.6667, 0.3333, 0.2183], ["Si", 0.8333, 0.6667, 0.2183], ["Si", 0.8333, 0.1667, 0.2183], ["C", 0.1667, 0.6667, 0.2319], ["C", 0.3333, 0.0, 0.2319], ["C", 0.1667, 0.1667, 0.2319], ["C", 0.3333, 0.5, 0.2319], ["C", 0.5, 0.8333, 0.2319], ["C", 0.5, 0.3333, 0.2319], ["C", 0.6667, 0.6667, 0.2319], ["C", 0.8333, 0.0, 0.2319], ["C", 0.6667, 0.1667, 0.2319], ["C", 0.8333, 0.5, 0.2319], ["C", 0.0, 0.8333, 0.2319], ["C", 0.0, 0.3333, 0.2319], ["H", 0.1667, 0.6667, 0.2551], ["H", 0.3333, 0.0, 0.2551], ["H", 0.1667, 0.1667, 0.2551], ["H", 0.3333, 0.5, 0.2551], ["H", 0.5, 0.8333, 0.2551], ["H", 0.5, 0.3333, 0.2551], ["H", 0.6667, 0.6667, 0.2551], ["H", 0.8333, 0.0, 0.2551], ["H", 0.6667, 0.1667, 0.2551], ["H", 0.8333, 0.5, 0.2551], ["H", 0.0, 0.8333, 0.2551], ["H", 0.0, 0.3333, 0.2551], ["La", 0.6621, 0.0875, 0.7308], ["O", 0.8377, 0.6703, 0.6297], ["O", 0.0546, 0.4526, 0.901], ["La", 0.5806, 0.4285, 0.8654], ["O", 0.8161, 0.4425, 0.8572], ["La", 0.3723, 0.1872, 0.7134], ["O", 0.3871, 0.4897, 0.8784], ["O", 0.1485, 0.8235, 0.9627], ["O", 0.0474, 0.4257, 0.8355], ["O", 0.0516, 0.7435, 0.8389], ["O", 0.522, 0.1869, 0.872], ["O", 0.2707, 0.3254, 0.6896], ["La", 0.8534, 0.572, 0.9308], ["O", 0.7733, 0.1936, 0.9128], ["La", 0.4227, 0.9031, 0.6633], ["O", 0.5827, 0.4177, 0.8124], ["O", 0.6788, 0.0071, 0.6825], ["O", 0.984, 0.3418, 0.7743], ["O", 0.6602, 0.6922, 0.8515], ["O", 0.5636, 0.4421, 0.705], ["O", 0.1765, 0.0177, 0.6849], ["La", 0.7534, 0.2651, 0.6599], ["O", 0.6633, 0.3588, 0.6295], ["O", 0.1602, 0.3446, 0.9628], ["O", 0.9156, 0.8731, 0.8033], ["O", 0.8426, 0.1663, 0.9654], ["La", 0.3052, 0.9545, 0.8633], ["La", 0.2025, 0.736, 0.7339], ["La", 0.9334, 0.1138, 0.7996], ["O", 0.2001, 0.8506, 0.6294], ["La", 0.8097, 0.3802, 0.8022], ["O", 0.4653, 0.4949, 0.6282], ["La", 0.1274, 0.0084, 0.9289], ["O", 0.8331, 0.1479, 0.6289], ["O", 0.3483, 0.3373, 0.7508], ["Hf", 0.0746, 0.8073, 0.7956], ["O", 0.5289, 0.9209, 0.8521], ["Hf", 0.8178, 0.9816, 0.6581], ["O", 0.2102, 0.7111, 0.6845], ["Hf", 0.9868, 0.3125, 0.9353], ["O", 0.2901, 0.9856, 0.8096], ["O", 0.5355, 0.0366, 0.6273], ["Hf", 0.4465, 0.5307, 0.7248], ["O", 0.874, 0.8435, 0.91], ["La", 0.7265, 0.1553, 0.863], ["O", 0.0346, 0.1784, 0.9144], ["La", 0.0486, 0.2927, 0.7245], ["La", 0.7655, 0.9581, 0.932], ["O", 0.2696, 0.6921, 0.8675], ["O", 0.8105, 0.6682, 0.9671], ["O", 0.859, 0.3336, 0.7108], ["O", 0.5051, 0.9914, 0.963], ["Hf", 0.0419, 0.5721, 0.8649], ["La", 0.6736, 0.6611, 0.7996], ["O", 0.8813, 0.614, 0.7801], ["La", 0.3745, 0.2278, 0.7919], ["O", 0.9999, 0.0042, 0.6308], ["O", 0.9949, 0.4898, 0.9622], ["Hf", 0.1694, 0.168, 0.657], ["La", 0.2135, 0.4946, 0.7952], ["O", 0.1246, 0.9122, 0.756], ["O", 0.955, 0.6793, 0.7137], ["O", 0.3379, 0.1707, 0.9621], ["O", 0.6361, 0.787, 0.966], ["O", 0.9062, 0.0831, 0.8512], ["O", 0.8318, 0.8282, 0.682], ["O", 0.7145, 0.1233, 0.8069], ["La", 0.6304, 0.5939, 0.6603], ["O", 0.5366, 0.1427, 0.694], ["O", 0.4514, 0.6818, 0.8141], ["O", 0.0019, 0.4931, 0.6325], ["O", 0.6789, 0.3474, 0.9647], ["O", 0.6145, 0.2635, 0.76], ["O", 0.0469, 0.7093, 0.898], ["La", 0.4785, 0.5668, 0.9333], ["O", 0.1632, 0.3205, 0.6291], ["La", 0.2603, 0.7441, 0.9276], ["O", 0.973, 0.9908, 0.965], ["La", 0.23, 0.5194, 0.6606], ["O", 0.6337, 0.6572, 0.7474], ["O", 0.6064, 0.4601, 0.9153], ["La", 0.9064, 0.8634, 0.7307], ["O", 0.4454, 0.9068, 0.7482], ["O", 0.259, 0.5353, 0.7386], ["O", 0.8858, 0.0638, 0.7465], ["Hf", 0.4713, 0.7078, 0.8625], ["La", 0.7611, 0.4743, 0.7332], ["O", 0.3284, 0.9718, 0.9128], ["La", 0.5392, 0.1769, 0.9306], ["O", 0.1943, 0.2653, 0.8128], ["La", 0.1369, 0.2768, 0.8683], ["O", 0.6714, 0.8303, 0.6299], ["O", 0.3508, 0.6914, 0.6287], ["O", 0.4614, 0.6369, 0.6887], ["O", 0.3185, 0.1677, 0.6301], ["O", 0.3376, 0.6498, 0.9641], ["La", 0.0279, 0.7665, 0.6636], ["O", 0.9879, 0.1509, 0.6796], ["La", 0.9195, 0.8637, 0.862], ["La", 0.4598, 0.9032, 0.7992], ["O", 0.1586, 0.0596, 0.8743], ["O", 0.1955, 0.7087, 0.7863], ["O", 0.522, 0.7622, 0.906]]}, "definitions": "The barrier for holes is the channel's valence edge less the insulator's, and that for electrons is the insulator's conduction edge less the channel's. By our own rule, the glass's valence edge passes over one filled level for every 20 anions, which in oxides usually puts it 0.2 to 0.7 eV under the highest, and with nitrogen can put it further. Its conduction edge passes over up to as many empty levels that are spread over fewer than ten atoms.", "run_times": ["r²SCAN and HSE06 on the channel's crystal (8 atoms): 8 s on 16 vCPUs (Intel Xeon).", "melt, quench and vibrations of the glass with PET-MAD, 6 runs (91 atoms): 1,328 to 1,493 s each on 4 vCPUs (AMD EPYC).", "r²SCAN relaxation of the glass in the DFT code, 6 runs (91 atoms): 168 to 348 s each on 16 vCPUs (AMD EPYC, Intel Xeon).", "levels of the glass in the DFT code, once with HSE06 and twice with dielectric-dependent PBE0, 6 runs (91 atoms): 283 to 843 s each on 16 vCPUs (AMD EPYC, Intel Xeon).", "melt and quench of the insulator on the channel with PET-MAD, 10 runs (271 atoms): 712 to 1,707 s each on 16 vCPUs (AMD EPYC, Intel Xeon).", "r²SCAN relaxation of the stack in the DFT code, 10 runs (367 atoms): 239 to 702 s each on 16 vCPUs (AMD EPYC, Intel Xeon)."]}